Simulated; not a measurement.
{"material": "amorphous SiO₂/largely crystalline HfO₂ with an oxide layer of 50% Gd and 50% Yb", "family": "dipole layers between amorphous silica and largely crystalline hafnia", "design": {"dopant": "Gd", "codopant": "Yb", "share": 50}, "added_cations_1e14_per_cm2": {"Gd": 3.63, "Yb": 3.63}, "method": "Learned potentials made this structure. NEP89 quenched the two films, and PET-MAD relaxed them, and then, with every mass set to 25 u, melted the middle of the stack at 5000 K, held it at 3200 K for 4.5 ps, cooled it to 1400 K in 9 ps and then to 100 K, and relaxed it. r²SCAN in VASP at 420 eV (PAW, Γ point, dipole correction) then relaxed it for up to 12 steps, towards 0.12 eV/Å. Atoms tagged 0 stayed where the potentials put them, and those tagged 2 moved as one body. A threshold shift is the vacuum step of a blank, which is the same stack with a layer of HfO₂, less this stack's. The learned potential is poor for open 4f shells, so it melted Y in place of Gd, and only the DFT relaxation tells the two apart. There Gd is trivalent, with its 4f electrons held in the core, so their levels are left out of the gap. The learned potential is poor for open 4f shells, so it melted Lu in place of Yb, and only the DFT relaxation tells the two apart. There Yb is trivalent, with its 4f electrons held in the core, so their levels are left out of the gap. Our DFT code has no PAW file of Eu, Gd or Yb with 4f in the core, so VASP calculated these cells. The undoped ones are our DFT code's.", "check_against_measurements": "This method missed its check: for six elements, differences between mean shifts were 0.32 V off, where 0.25 was allowed and predicting no change gives 0.44. That supports a large change's direction, and not its size. The other quantities are unchecked. Measured with Gd alone, in other stacks: about −0.35 V from a cap of unknown dose, though +0.11 V without the gate's silicon overlayer (Caraveo-Frescas et al., Applied Physics Letters, 2012). No measured shift was compared for Yb.", "limits": "There is no silicon channel, gate metal or fixed charge, and the layer was put at the interface by hand. The potentials have no explicit long-range electrostatics. PET-MAD's energies favour large dipoles more than r²SCAN's do, so it probably exaggerates differences between layers. The slab's free faces can set its gap. The melt's height is fixed by an assumed volume for each oxide, which the added thickness mostly repeats.", "note": "This is one small glass. Its step scatters from glass to glass by 0.6 to 1.2 V, depending on the layer, so only the mean of many is a prediction. A state's shares are of its weight inside VASP's PAW spheres, and another division would give other shares.", "zero_of_the_shifts": "The blank only adds HfO₂ to HfO₂, which should shift nothing, yet its vacuum step lies 0.26 ± 0.05 V from that of the stack with no layer, for an unknown cause. So the zero of these shifts is unsure by about that much, and those from the blank were mostly more negative than the measured ones.", "threshold_shift_of_all_cells_V": {"mean": -0.424, "standard_error": 0.083, "cells": 128, "mean_from_the_stack_with_no_layer": -0.159}, "r2SCAN": {"vacuum_step_hafnia_less_silica_eV": -1.23, "slab_gap_eV": 4.41, "highest_filled_state_shares": {"Si": 0.0, "O": 0.91, "Hf": 0.07, "Gd": 0.01, "Yb": 0.0}, "lowest_empty_state_shares": {"Si": 0.0, "O": 0.16, "Hf": 0.82, "Gd": 0.02, "Yb": 0.0}, "threshold_shift_V": -0.611, "largest_force_left_eV_per_angstrom": 0.539, "dopants": {"Gd": {"effective_coordination_number": 6.04, "oxygen_bond_angstrom": 2.337, "share_of_its_oxygens_on_Si": 0.33, "share_of_its_oxygens_on_Hf": 0.67}, "Yb": {"effective_coordination_number": 4.85, "oxygen_bond_angstrom": 2.152, "share_of_its_oxygens_on_Si": 0.56, "share_of_its_oxygens_on_Hf": 0.39}}, "Si_O_Si_bridges": 40, "oxygens_on_one_Si": 15, "O_O_bonds": 0}, "structure_from_the_learned_potentials": {"cell_angstrom": [10.5, 10.5, 29.0], "elements": "Si O O O O Si Si O O O Si O Si O O Si Si O Si Si O O O O O O O Si O O Si O O O O O O O Si O Si Si O O Si O Si O O O O Si O O O O Si O O O Si O O Si O O Si O O Si Si Si O O O O Hf O O Hf Hf O O O O O Hf O O O O O Hf O O O Hf O O O O O O Hf O O Hf Hf Hf O O O O O Hf O O Hf Hf Hf O O Hf O O Hf O O O O Hf Hf O O Hf O Hf O Hf Hf O Hf Hf O O O O O Gd Yb Gd Gd O O Gd O Yb O Yb Yb O O O O", "tags": "11111010010010001101010101001101001111001001101010010010000111100101101111211121121112111212112221221111212212122111111222222121212211222212222211111111111111111111", "positions_angstrom": [[5.518, 1.639, 16.983], [8.462, 7.298, 14.706], [8.417, 8.262, 10.127], [7.267, 10.297, 11.439], [3.8, 0.167, 20.203], [1.683, 9.349, 5.795], [7.783, 5.58, 9.846], [3.358, 4.165, 8.391], [4.925, 0.256, 5.553], [6.409, 6.2, 10.39], [9.61, 0.079, 5.98], [5.833, 0.377, 8.02], [4.219, 2.73, 11.035], [0.012, 7.313, 8.672], [5.95, 8.423, 5.223], [5.747, 9.278, 8.289], [8.653, 2.82, 9.71], [4.571, 4.262, 10.777], [7.364, 8.308, 6.067], [3.014, 1.469, 13.389], [2.105, 6.207, 7.638], [10.095, 3.572, 9.726], [8.967, 1.576, 5.801], [5.512, 0.401, 18.168], [4.511, 8.769, 7.344], [5.849, 8.878, 9.883], [7.072, 8.589, 7.651], [4.584, 9.181, 5.75], [7.367, 1.662, 13.33], [3.028, 2.523, 12.143], [1.116, 0.447, 8.1], [2.489, 10.473, 13.03], [8.209, 4.13, 6.492], [3.106, 8.949, 5.072], [7.585, 4.005, 10.022], [4.467, 6.39, 12.274], [8.683, 1.812, 10.928], [5.546, 2.089, 11.68], [8.014, 2.541, 6.724], [8.266, 6.064, 8.392], [7.172, 8.054, 14.043], [0.682, 6.831, 7.267], [0.907, 7.991, 6.188], [9.564, 0.293, 12.828], [7.105, 8.776, 10.967], [1.533, 2.036, 8.085], [8.218, 0.871, 12.149], [8.243, 2.182, 8.295], [1.489, 5.258, 10.069], [2.145, 10.183, 7.107], [6.48, 2.259, 6.316], [9.88, 7.562, 10.139], [10.131, 0.107, 7.537], [10.202, 5.732, 6.611], [0.332, 8.146, 11.247], [7.892, 6.78, 5.898], [8.597, 5.654, 6.842], [3.987, 2.076, 7.125], [8.492, 9.428, 5.66], [9.355, 5.94, 10.614], [0.152, 4.684, 10.77], [3.838, 6.407, 9.639], [7.083, 7.942, 12.376], [5.31, 1.259, 6.757], [0.48, 10.253, 5.101], [3.676, 1.989, 9.712], [3.064, 2.584, 8.323], [1.112, 0.04, 9.669], [5.829, 7.329, 14.633], [2.675, 5.5, 8.958], [4.82, 5.862, 10.834], [5.811, 2.258, 13.305], [0.294, 7.944, 19.495], [5.823, 2.854, 18.087], [1.963, 9.302, 22.114], [0.101, 0.158, 16.382], [7.17, 9.398, 18.7], [7.135, 0.188, 20.274], [8.962, 9.302, 22.113], [3.785, 9.379, 18.456], [2.091, 6.767, 19.737], [3.713, 8.976, 23.927], [3.73, 5.485, 20.214], [4.045, 2.124, 16.599], [1.748, 2.592, 17.919], [1.959, 1.329, 21.913], [2.115, 6.661, 16.299], [0.146, 5.493, 20.246], [3.668, 2.666, 19.773], [5.462, 4.05, 22.113], [7.154, 2.762, 20.211], [8.963, 4.054, 22.116], [5.417, 6.789, 19.783], [2.689, 7.767, 17.893], [3.712, 1.283, 23.867], [0.211, 6.535, 23.877], [3.714, 10.415, 22.396], [4.602, 1.192, 13.873], [7.213, 6.534, 23.872], [1.964, 4.054, 22.111], [7.32, 5.466, 20.287], [8.697, 8.215, 17.887], [8.856, 5.631, 18.059], [5.392, 1.658, 19.915], [0.215, 3.724, 23.926], [3.739, 8.012, 20.074], [5.462, 7.83, 23.503], [0.211, 10.417, 22.397], [9.384, 6.834, 16.38], [7.211, 3.724, 23.928], [0.082, 0.147, 20.114], [0.212, 8.978, 23.926], [8.96, 1.33, 21.916], [0.334, 5.504, 15.766], [7.257, 4.195, 18.74], [0.423, 7.987, 16.613], [8.731, 0.219, 18.244], [8.949, 1.592, 19.812], [9.072, 6.866, 19.8], [8.962, 7.83, 23.503], [8.964, 6.581, 21.919], [3.714, 6.534, 23.875], [5.462, 2.578, 23.502], [5.46, 1.329, 21.916], [0.212, 1.284, 23.869], [1.901, 1.515, 19.762], [7.21, 8.975, 23.927], [1.91, 5.448, 18.173], [5.46, 6.577, 21.919], [5.538, 8.293, 18.239], [8.962, 2.579, 23.502], [1.961, 7.831, 23.506], [0.222, 2.653, 20.067], [7.304, 7.964, 20.078], [0.213, 5.169, 22.404], [5.463, 9.3, 22.111], [3.713, 5.168, 22.401], [7.213, 1.283, 23.873], [10.485, 9.581, 18.103], [7.213, 5.166, 22.401], [1.961, 6.581, 21.922], [1.962, 2.579, 23.499], [7.214, 10.417, 22.399], [3.712, 3.725, 23.926], [2.048, 2.178, 14.486], [7.007, 9.574, 14.53], [5.63, 5.424, 18.284], [3.335, 5.065, 15.923], [0.181, 4.09, 18.427], [0.544, 3.807, 14.322], [8.7, 0.872, 15.29], [3.727, 4.064, 17.93], [6.708, 1.414, 16.001], [1.935, 10.448, 18.371], [4.437, 9.192, 14.592], [9.6, 2.739, 15.084], [4.603, 5.666, 14.248], [3.652, 9.932, 16.386], [2.098, 1.054, 16.411], [0.822, 10.107, 11.665], [0.237, 4.333, 12.296], [8.8, 2.966, 18.27], [3.108, 7.46, 14.783], [5.554, 3.72, 13.868]]}, "structure_after_r2SCAN": {"cell_angstrom": [10.5, 10.5, 29.0], "elements": "Si O O O O Si Si O O O Si O Si O O Si Si O Si Si O O O O O O O Si O O Si O O O O O O O Si O Si Si O O Si O Si O O O O Si O O O O Si O O O Si O O Si O O Si O O Si Si Si O O O O Hf O O Hf Hf O O O O O Hf O O O O O Hf O O O Hf O O O O O O Hf O O Hf Hf Hf O O O O O Hf O O Hf Hf Hf O O Hf O O Hf O O O O Hf Hf O O Hf O Hf O Hf Hf O Hf Hf O O O O O Gd Yb Gd Gd O O Gd O Yb O Yb Yb O O O O", "tags": "11111010010010001101010101001101001111001001101010010010000111100101101111211121121112111212112221221111212212122111111222222121212211222212222211111111111111111111", "positions_angstrom": [[5.174, 1.509, 16.489], [8.282, 7.172, 14.276], [8.39, 8.189, 10.178], [7.395, 10.314, 11.358], [3.542, -0.103, 19.683], [1.683, 9.349, 5.795], [7.802, 5.563, 9.845], [3.358, 4.165, 8.391], [4.925, 0.256, 5.553], [6.44, 6.204, 10.382], [9.61, 0.079, 5.98], [5.833, 0.377, 8.02], [4.407, 2.684, 10.99], [0.012, 7.313, 8.672], [5.95, 8.423, 5.223], [5.747, 9.278, 8.289], [8.694, 2.825, 9.688], [4.724, 4.222, 10.712], [7.364, 8.308, 6.067], [3.111, 1.266, 13.116], [2.105, 6.207, 7.638], [10.117, 3.613, 9.618], [8.967, 1.576, 5.801], [5.285, 0.212, 17.573], [4.511, 8.769, 7.344], [5.815, 8.91, 9.87], [7.072, 8.589, 7.651], [4.584, 9.181, 5.75], [7.529, 1.64, 13.301], [3.156, 2.493, 12.046], [1.116, 0.447, 8.1], [2.713, 10.244, 12.655], [8.209, 4.13, 6.492], [3.106, 8.949, 5.072], [7.616, 3.99, 10.033], [4.377, 6.355, 12.178], [8.832, 1.833, 10.906], [5.682, 2.039, 11.731], [8.014, 2.541, 6.724], [8.266, 6.064, 8.392], [6.903, 7.95, 13.947], [0.682, 6.831, 7.267], [0.907, 7.991, 6.188], [9.663, 0.245, 12.78], [7.069, 8.814, 10.927], [1.533, 2.036, 8.085], [8.347, 0.864, 12.1], [8.243, 2.182, 8.295], [1.509, 5.284, 10.076], [2.145, 10.183, 7.107], [6.48, 2.259, 6.316], [9.869, 7.529, 10.136], [10.131, 0.107, 7.537], [10.202, 5.732, 6.611], [0.354, 8.062, 11.24], [7.892, 6.78, 5.898], [8.597, 5.654, 6.842], [3.987, 2.076, 7.125], [8.492, 9.428, 5.66], [9.372, 5.906, 10.605], [0.17, 4.666, 10.719], [3.883, 6.384, 9.581], [6.727, 8.042, 12.306], [5.31, 1.259, 6.757], [0.48, 10.253, 5.101], [3.789, 1.985, 9.664], [3.064, 2.584, 8.323], [1.134, 0.002, 9.645], [5.651, 7.063, 14.499], [2.675, 5.5, 8.958], [4.86, 5.83, 10.768], [5.898, 2.105, 13.436], [-0.043, 7.682, 19.051], [5.427, 2.654, 17.676], [1.61, 9.051, 21.59], [-0.15, -0.201, 15.996], [6.827, 9.129, 18.175], [6.786, -0.082, 19.745], [8.608, 9.051, 21.589], [3.423, 9.139, 17.993], [1.721, 6.503, 19.262], [3.36, 8.725, 23.403], [3.375, 5.211, 19.687], [3.672, 1.919, 16.174], [1.5, 2.355, 17.528], [1.605, 1.079, 21.389], [1.703, 6.441, 15.904], [-0.21, 5.249, 19.742], [3.336, 2.389, 19.372], [5.109, 3.8, 21.589], [6.843, 2.516, 19.698], [8.61, 3.803, 21.592], [5.064, 6.576, 19.283], [2.323, 7.536, 17.476], [3.358, 1.032, 23.343], [-0.142, 6.284, 23.354], [3.36, 10.164, 21.872], [4.622, 0.995, 13.718], [6.859, 6.283, 23.348], [1.61, 3.803, 21.587], [6.96, 5.203, 19.784], [8.397, 7.962, 17.47], [8.451, 5.361, 17.555], [5.075, 1.387, 19.412], [-0.139, 3.473, 23.402], [3.388, 7.744, 19.61], [5.108, 7.579, 22.979], [-0.142, 10.166, 21.873], [9.048, 6.626, 15.958], [6.857, 3.474, 23.404], [-0.316, -0.112, 19.642], [-0.142, 8.727, 23.402], [8.606, 1.08, 21.392], [-0.044, 5.321, 15.381], [6.888, 3.978, 18.224], [0.114, 7.733, 16.229], [8.382, -0.013, 17.695], [8.563, 1.355, 19.292], [8.736, 6.57, 19.317], [8.608, 7.58, 22.98], [8.61, 6.331, 21.395], [3.36, 6.283, 23.351], [5.108, 2.328, 22.978], [5.106, 1.078, 21.392], [-0.142, 1.033, 23.345], [1.528, 1.312, 19.288], [6.857, 8.724, 23.403], [1.551, 5.219, 17.661], [5.106, 6.326, 21.395], [5.167, 8.087, 17.768], [8.609, 2.328, 22.978], [1.608, 7.58, 22.983], [-0.208, 2.393, 19.414], [6.938, 7.695, 19.552], [-0.141, 4.918, 21.88], [5.11, 9.05, 21.587], [3.36, 4.917, 21.878], [6.859, 1.032, 23.35], [10.166, 9.312, 17.712], [6.859, 4.915, 21.877], [1.607, 6.331, 21.398], [1.609, 2.328, 22.975], [6.86, 10.166, 21.876], [3.358, 3.474, 23.403], [1.911, 1.75, 14.076], [6.671, 9.388, 14.628], [5.292, 5.228, 17.753], [2.622, 4.637, 15.218], [-0.22, 3.766, 17.594], [0.875, 3.679, 14.157], [8.586, 1.035, 15.445], [3.353, 3.804, 17.594], [6.319, 1.636, 15.4], [1.585, 10.211, 17.991], [4.198, 8.947, 14.248], [10.151, 2.554, 15.383], [4.379, 5.442, 14.041], [3.259, 9.735, 15.986], [1.723, 0.848, 16.0], [0.838, 10.018, 11.615], [0.292, 4.241, 12.22], [8.311, 2.63, 17.603], [2.921, 7.17, 14.548], [5.514, 3.613, 13.852]]}, "run_times": ["melt and quench of 2 cells with the learned potential PET-MAD, 64 runs (164 atoms): 2,868 to 4,470 s each on 4 vCPUs (AMD EPYC, Intel Xeon).", "r²SCAN relaxation in VASP, 128 runs (164 atoms): 917 to 5,126 s each on 16 vCPUs (AMD EPYC, Intel Xeon).", "HSE06 single point in VASP, 4 runs (164 atoms): 1,371 to 2,022 s each on 16 vCPUs (AMD EPYC, Intel Xeon)."]}